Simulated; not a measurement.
{"formula": "K3IO5", "space_group": "P4/nmm", "property": "electric field gradients and quadrupole couplings", "method": {"name": "r²SCAN", "program": "dft", "known_error": "In our tests on 74 crystals, 83 quadrupole couplings of various elements lay typically 10% from the measured ones, and within 25% four times in five, though small ones can be far off."}, "notes": ["The gradients are for atoms at rest. Vzz is the tensor's principal value of largest size. A coupling is the size of eQVzz/h, for the isotope's tabulated quadrupole moment Q (Stone, IAEA, INDC(NDS)-0833, 2021). A site's number counts its element's sites in the structure's order.", "Spin–orbit coupling is left out, which can move the gradients at and beside I. In our tests it moved some heavy elements' by next to nothing, and Bi's in Bi₂Se₃ by over half.", "The remaining notes are on the crystal's structure and ground state.", "The gap in r²SCAN is typically 20 to 30% too narrow, by our tests."], "structure": {"origin_choice": 2, "cell": {"a": 6.233, "c": 8.121}, "sites": [["K", "2a", 0.75, 0.25, 0], ["K", "2b", 0.75, 0.25, 0.5], ["K", "2c", 0.25, 0.25, 0.2101], ["I", "2c", 0.25, 0.25, 0.7413], ["O", "2c", 0.25, 0.25, 0.5196], ["O", "8j", 0.0444, 0.0444, 0.7874]], "relaxed_in": "r²SCAN", "starting_structure": "a calculated one from the Materials Project"}, "values": {"sites": {"K1": {"Vzz_1e21_V_per_m2": -1.41, "asymmetry": 0.0, "isotope": "39K", "quadrupole_coupling_size_MHz": 2.06, "highest_NQR_line_MHz": 1.03}, "K2": {"Vzz_1e21_V_per_m2": 0.15, "asymmetry": 0.0, "isotope": "39K", "quadrupole_coupling_size_MHz": 0.219, "highest_NQR_line_MHz": 0.109}, "K3": {"Vzz_1e21_V_per_m2": 2.81, "asymmetry": 0.0, "isotope": "39K", "quadrupole_coupling_size_MHz": 4.1, "highest_NQR_line_MHz": 2.05}, "I": {"Vzz_1e21_V_per_m2": 0.97, "asymmetry": 0.0, "Vzz_axis": "along c (towards a neighbouring O)", "isotope": "127I", "quadrupole_coupling_size_MHz": 16.1, "highest_NQR_line_MHz": 4.84}, "O1": {"Vzz_1e21_V_per_m2": 15.1, "asymmetry": 0.0, "isotope": "17O", "quadrupole_coupling_size_MHz": 9.32, "highest_NQR_line_MHz": 2.8}, "O2": {"Vzz_1e21_V_per_m2": 15.6, "asymmetry": 0.48, "isotope": "17O", "quadrupole_coupling_size_MHz": 9.68, "highest_NQR_line_MHz": 2.79}}}, "ground_state": {"method": "r²SCAN", "program": "dft", "energy_above_hull_meV_per_atom": 18, "magnetic_order": "none"}, "notes_on_the_results": {"notes": ["By Löwdin's projections, I's p orbital along the axis of Vzz holds 0.93 electrons, and the two across it 0.84 each on average. These counts move charge from anions to cations, so they compare only between sites with like neighbours, and to about 0.03 electron. In our tests an imbalance of under 0.2 electron followed the gradient poorly.", "The remaining notes are on the crystal's structure and ground state.", "The crystal's relaxation began in space group P4/ncc with 36 atoms in the primitive cell, and ended within 0.03 Å of the higher symmetry of space group P4/nmm.", "The crystal lies 18 meV per atom above another structure of this formula, one built by analogy in space group P3_121."]}, "run_times": {"this_property": ["r²SCAN single point with electric field gradients (18 atoms, 150 k-points): 14 s on 4 vCPUs (AMD EPYC).", "r²SCAN single point (18 atoms, 150 k-points): 20 s on 4 vCPUs (AMD EPYC).", "Together these used 2.3 vCPU-minutes."]}}